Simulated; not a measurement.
{"formula": "BaNiRhAs2", "space_group": "I-4m2", "property": "plasma frequency and Fermi velocity", "method": {"name": "r²SCAN", "program": "The DFT code and BoltzTraP2 26.3.1", "known_error": "In our tests on 28 metals, its plasma frequencies missed the measured ones by 13% in the median and were mostly too high, most of all in the magnets Fe and FeSn, at 1.7 and 2.6 times the measured."}, "notes": ["BoltzTraP2 interpolated the bands from 180 irreducible k-points. The sums over the Fermi surface are at 300 K, without spin–orbit coupling. The plasma frequency is Drude's, unscreened. All electrons are taken to have one mean free path λ, which isn't calculated. Correlations that make electrons heavier are left out."], "values": {"plasma_frequency_eV": 4.27, "rms_fermi_velocity_1e5_m_per_s": 4.29, "resistivity_times_mean_free_path_1e-16_ohm_m2": 12.4, "lowest_plasma_frequency_eV": 3.1, "highest_plasma_frequency_eV": 4.74, "resistivity_times_mean_free_path_along_best_axis_1e-16_ohm_m2": 9.73, "resistivity_times_mean_free_path_along_worst_axis_1e-16_ohm_m2": 27.4}, "structure": {"cell": {"a": 4.111, "c": 12.417}, "sites": [["Ba", "2a", 0, 0, 0], ["Ni", "2c", 0, 0.5, 0.25], ["Rh", "2d", 0, 0.5, 0.75], ["As", "4e", 0, 0, 0.3497]], "relaxed_in": "r²SCAN", "starting_structure": "a calculated one from the Open Quantum Materials Database"}, "ground_state": {"method": "r²SCAN", "program": "dft", "energy_above_hull_meV_per_atom": 43, "magnetic_order": "none"}, "notes_on_the_results": {"notes": ["The plasma frequency is 4.74 eV in the ab plane and 3.10 along c, with a root mean square of 4.27. On their own k-mesh, these sums have 0.80 states per eV and atom at the Fermi level.", "The resistivity times λ is 9.73 × 10⁻¹⁶ Ω m² in the ab plane and 27.4 along c, with a harmonic mean of 12.4."]}, "run_times": {"this_property": ["r²SCAN single point with band energies, 3 runs (5 atoms, 400 k-points): from 17 s (bands at 87 k-points) to 37 s (bands at 320 k-points) on 4 vCPUs (AMD EPYC), summing to 79 s.", "BoltzTraP2, band interpolation and Boltzmann transport, 2 runs (5 atoms, 4 bands): 7 s (87 irreducible k-points) and 8 s (180 irreducible k-points) on 4 vCPUs (AMD EPYC).", "Together these used 6.3 vCPU-minutes."]}}